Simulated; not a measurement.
{"material": "amorphous Al₅₉Si₄₁ oxynitride with 12% N", "family": "amorphous high-κ oxides", "design": {"base": "Al", "second": "Si", "second_percent": 41, "third": null, "third_percent": 0, "fourth": null, "fourth_percent": 0, "nitrogen": 12}, "nominal_atomic_percent": {"Al": 22.62, "N": 7.4, "O": 54.26, "Si": 15.72}, "method": "One cell of this glass, which learned potentials quenched from the melt and DFT then relaxed. One cell's values scatter about the glass's. Springs kept the hot anions from pairing. So fast a quench leaves more disorder than a real glass has, and the composition may really crystallise or unmix. VASP then calculated the cells in r²SCAN+rVV10 at one k-point, without spin. A cell counts as relaxed if no force is over 0.15 eV/Å. A learned potential proposes how the ions follow a strain or a field, and directions in which it slides are pinned. That can leave one cell's modulus a fifth too high. The moduli are Voigt's averages, an upper bound. Neighbours are counted within 1.32 times the cation's usual distance to its three nearest anions, and their means are over the cations. The mean bond length averages each kind of bond's median. The formation energy is from the elements' crystals and molecules, whose runs had their own cutoff and k-meshes, with no correction. The electrons' responses are plain r²SCAN's. The spectrum is of independent electrons on a finer mesh, with the empty bands raised by HSE06's shift. Tauc's line is fitted where α is 30,000 to 200,000 per cm, and no gap is given where it ends well below the cells' lowest transitions. The index is at 633 nm, from ε∞ in a finite field, with that spectrum's dispersion.", "check_against_measurements": {"summary": "Against measurements on dense films and bulk glasses of oxides and oxynitrides, this method's mean error, and its root-mean-square error in a change, were: density 1% low and 5% (45 cases); Young's modulus 18% low and 21% (29 cases); index 1% high and 3% (34 cases); dielectric constant κ 3% low and 37% (76 cases); Tauc gap 13% low and 23% (31 cases, and 1 with no value). Over amorphous materials of all sorts, they were 1% high and 2% for 50 bond lengths, and 1% high and 13% for 53 coordination numbers. No formation energy or thermal conductivity was compared.", "properties": {"density": {"bar": "met", "least_change_taken_as_resolved": "12%"}, "Young's modulus": {"bar": "missed, with an error in a change of 21% (23% among films), against a bar of 11% and 64% for predicting no change", "least_change_taken_as_resolved": "26%"}, "refractive index": {"bar": "missed, with an error in a change of 4.1% among films, against a bar of 3.5% and 19% for predicting no change", "least_change_taken_as_resolved": "7%"}, "dielectric constant κ": {"bar": "missed, with an error in a change of 37% (45% among films), against a bar of 15% and 90% for predicting no change", "least_change_taken_as_resolved": "57%"}, "Tauc gap": {"bar": "missed, with an error in a change of 23%, against a bar of 9% and 39% for predicting no change", "least_change_taken_as_resolved": "26%"}, "mean bond length": {"bar": "missed, with an error in a change of 2.7% among films, against a bar of 2% and 22% for predicting no change", "least_change_taken_as_resolved": "4%"}, "mean coordination number": {"bar": "missed, with an error in a change of 13% (15% among films), against a bar of 10% and 69% for predicting no change", "least_change_taken_as_resolved": "17%"}}}, "atoms_in_the_cell": {"Al": 22, "N": 8, "O": 53, "Si": 16}, "density_g_per_cm3": 2.765, "youngs_modulus_gpa": 120.174, "mean_coordination": 4.237, "mean_bond_length_angstrom": 1.754, "formation_energy_ev_per_atom": -2.788, "static_dielectric_constant": 6.372, "refractive_index": 1.642, "tauc_gap_ev": 5.724, "bulk_modulus_gpa": 80.861, "shear_modulus_gpa": 47.981, "electronic_dielectric_constant": 2.653, "hse06_gap_between_levels_at_gamma_ev": 4.682, "failures": [], "structure_from_the_learned_potential": {"cubic_cell_side_angstrom": 10.652, "positions_angstrom": {"Al": [[7.275, 9.818, 7.059], [0.361, 9.582, 3.247], [0.996, 6.827, 2.96], [8.175, 10.354, 3.893], [0.457, 8.064, 0.287], [3.014, 9.341, 9.351], [5.266, 7.467, 8.223], [1.585, 4.703, 4.58], [8.358, 4.37, 6.984], [8.331, 2.364, 2.822], [8.71, 7.579, 2.356], [9.075, 10.286, 0.861], [8.036, 7.366, 10.17], [4.286, 10.192, 7.137], [5.893, 9.043, 4.724], [1.078, 8.779, 7.594], [5.187, 2.449, 1.961], [1.498, 0.521, 0.913], [4.134, 3.626, 10.269], [9.911, 5.151, 1.035], [7.361, 4.791, 1.776], [2.706, 5.24, 7.114]], "N": [[5.217, 7.427, 4.456], [6.581, 3.284, 2.915], [9.44, 2.9, 6.708], [7.344, 6.385, 2.76], [0.966, 4.671, 6.472], [10.317, 6.892, 1.701], [8.373, 1.422, 4.424], [7.92, 8.691, 0.955]], "O": [[4.712, 5.643, 2.615], [8.425, 5.774, 0.227], [2.023, 1.113, 2.429], [5.267, 2.238, 5.049], [4.537, 6.425, 6.999], [4.684, 1.027, 2.851], [3.99, 1.216, 7.206], [0.626, 1.711, 0.083], [4.934, 1.96, 0.158], [5.617, 8.958, 7.205], [2.981, 5.748, 5.265], [7.594, 4.448, 8.505], [3.958, 7.756, 9.481], [4.689, 10.285, 5.207], [1.38, 1.985, 6.926], [9.705, 7.995, 9.732], [0.219, 3.481, 8.792], [2.77, 9.355, 7.496], [0.296, 6.006, 4.438], [6.599, 9.686, 3.14], [9.302, 9.044, 3.354], [7.486, 9.418, 5.373], [3.761, 3.464, 1.715], [1.537, 8.379, 3.406], [7.875, 8.922, 8.431], [7.314, 3.434, 5.771], [1.315, 8.885, 9.429], [2.879, 1.491, 4.902], [4.986, 4.444, 8.97], [5.747, 10.317, 0.677], [2.334, 5.917, 8.69], [2.613, 3.049, 9.745], [6.501, 6.682, 9.315], [5.45, 4.869, 5.001], [6.292, 4.388, 0.387], [3.572, 5.383, 0.309], [0.455, 0.376, 4.234], [10.246, 9.68, 7.535], [2.005, 7.253, 0.507], [0.745, 7.352, 6.7], [3.415, 3.683, 6.72], [2.116, 5.384, 2.796], [1.126, 3.102, 4.047], [9.274, 10.64, 9.855], [9.101, 5.864, 6.477], [3.023, 10.517, 0.183], [0.257, 9.799, 1.285], [5.346, 7.958, 1.747], [8.951, 3.894, 1.99], [0.685, 4.375, 0.472], [8.475, 0.788, 1.985], [4.558, 10.342, 9.052], [7.519, 0.883, 7.004]], "Si": [[2.939, 2.196, 6.602], [1.05, 3.148, 10.134], [8.267, 1.937, 6.006], [4.59, 0.395, 10.508], [9.373, 9.423, 8.843], [10.646, 6.07, 6.107], [3.432, 5.026, 1.923], [4.432, 1.043, 4.41], [6.44, 4.924, 9.477], [1.475, 1.558, 3.856], [5.74, 6.851, 2.92], [0.321, 3.211, 7.208], [2.889, 6.556, 10.025], [6.163, 3.503, 4.594], [6.394, 9.172, 1.575], [4.574, 6.172, 5.372]]}}, "structure_relaxed_by_dft": {"cubic_cell_side_angstrom": 10.636, "positions_angstrom": {"Al": [[7.264, 9.792, 7.054], [0.37, 9.569, 3.242], [0.999, 6.82, 2.963], [8.166, 10.336, 3.889], [0.462, 8.048, 0.29], [3.015, 9.331, 9.329], [5.256, 7.452, 8.207], [1.575, 4.698, 4.572], [8.34, 4.354, 6.97], [8.315, 2.359, 2.824], [8.693, 7.566, 2.363], [9.059, 10.275, 0.858], [8.022, 7.355, 10.148], [4.286, 10.18, 7.117], [5.886, 9.031, 4.73], [1.085, 8.771, 7.576], [5.187, 2.444, 1.952], [1.499, 0.514, 0.905], [4.13, 3.622, 10.256], [9.9, 5.142, 1.04], [7.354, 4.793, 1.768], [2.7, 5.241, 7.093]], "N": [[5.19, 7.427, 4.443], [6.577, 3.291, 2.909], [9.42, 2.882, 6.709], [7.325, 6.379, 2.76], [0.955, 4.661, 6.457], [10.301, 6.886, 1.701], [8.352, 1.42, 4.421], [7.911, 8.677, 0.951]], "O": [[4.692, 5.639, 2.606], [8.407, 5.762, 0.238], [2.016, 1.094, 2.428], [5.246, 2.247, 5.033], [4.517, 6.412, 6.992], [4.676, 1.02, 2.834], [3.987, 1.218, 7.204], [0.612, 1.706, 0.093], [4.938, 1.969, 0.146], [5.611, 8.93, 7.181], [2.967, 5.741, 5.248], [7.587, 4.435, 8.497], [3.956, 7.74, 9.461], [4.69, 10.278, 5.206], [1.382, 1.983, 6.926], [9.698, 7.973, 9.72], [0.221, 3.489, 8.785], [2.773, 9.339, 7.476], [0.288, 6.007, 4.433], [6.596, 9.66, 3.141], [9.295, 9.032, 3.347], [7.487, 9.397, 5.369], [3.756, 3.452, 1.72], [1.556, 8.372, 3.393], [7.862, 8.893, 8.427], [7.299, 3.432, 5.768], [1.315, 8.878, 9.413], [2.874, 1.489, 4.894], [4.973, 4.44, 8.948], [5.754, 10.313, 0.671], [2.322, 5.898, 8.672], [2.615, 3.019, 9.743], [6.492, 6.67, 9.297], [5.442, 4.875, 4.983], [6.27, 4.383, 0.391], [3.562, 5.363, 0.301], [0.457, 0.365, 4.247], [10.228, 9.661, 7.512], [2.009, 7.244, 0.511], [0.747, 7.34, 6.693], [3.411, 3.689, 6.698], [2.1, 5.372, 2.794], [1.128, 3.097, 4.038], [9.265, 10.621, 9.836], [9.071, 5.854, 6.463], [3.026, 10.51, 0.171], [0.258, 9.78, 1.283], [5.328, 7.95, 1.731], [8.942, 3.889, 1.999], [0.697, 4.374, 0.479], [8.462, 0.789, 1.984], [4.574, 10.316, 9.028], [7.489, 0.877, 7.005]], "Si": [[2.94, 2.199, 6.594], [1.049, 3.139, 10.125], [8.246, 1.926, 6.004], [4.596, 0.401, 10.479], [9.368, 9.4, 8.829], [10.621, 6.063, 6.099], [3.414, 5.014, 1.918], [4.424, 1.042, 4.394], [6.427, 4.913, 9.462], [1.471, 1.551, 3.857], [5.721, 6.846, 2.912], [0.317, 3.206, 7.204], [2.883, 6.545, 10.004], [6.154, 3.506, 4.587], [6.387, 9.159, 1.572], [4.556, 6.17, 5.358]]}}, "run_times": ["melt and quench on the learned potential PET-MAD-S 1.6 (with VASP's single points, to correct its pressure), 6 runs (99 to 102 atoms): 2,600 to 6,880 s each on 4 vCPUs (AMD EPYC, Intel Xeon).", "r²SCAN+rVV10 relaxation in VASP, 6 runs (99 to 102 atoms): 259 to 756 s each on 16 vCPUs (AMD EPYC).", "r²SCAN response to a field in VASP, 4 runs (99 to 102 atoms): 420 to 852 s each on 16 vCPUs (AMD EPYC, Intel Xeon).", "r²SCAN+rVV10 force constants in VASP, 4 runs (99 to 102 atoms): 314 to 1,245 s each on 16 vCPUs (AMD EPYC, Intel Xeon).", "r²SCAN+rVV10 elastic constants in VASP, with no result: 636 s on 16 vCPUs (Intel Xeon).", "HSE06 levels in VASP, 4 runs (99 to 102 atoms): 82 to 115 s each on 16 vCPUs (AMD EPYC, Intel Xeon).", "r²SCAN optical spectrum in VASP, 4 runs (99 to 102 atoms): 311 to 690 s each on 16 vCPUs (AMD EPYC, Intel Xeon).", "r²SCAN+rVV10 elastic constants in VASP, 5 runs (99 to 102 atoms): 588 to 820 s each on 16 vCPUs (AMD EPYC, Intel Xeon)."]}